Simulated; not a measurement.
{"formula": "C12H12CuN2O6S", "space_group": "C2/c", "property": "band gap", "method": {"name": "HSE06, without phonons or spin–orbit coupling", "program": "dft", "known_error": "In our tests on nine magnetic oxides of copper, HSE06's gap was always wider than the measured one, by 1.4 eV on average."}, "notes": ["The least direct gap is taken within one spin.", "HSE06's band edges were sought on its k-mesh, at points where the ground state's bands lie at or near their edges, and where its own levels pointed to a narrower gap. So a place that symmetry doesn't fix is usually taken from those bands, and is only rough.", "Excitations within a partly filled d shell can absorb light far below this gap.", "Coordinates of k are in the reciprocal axes of the conventional cell.", "The remaining notes are on the crystal's structure and ground state.", "r²SCAN binds monovalent Cu in oxides too weakly against divalent Cu and the metal, by about 0.1 eV for each Cu atom in our test against measurement. So it makes Cu₂O unstable against CuO and Cu, though the real one is stable.", "r²SCAN+rVV10 can choose the wrong magnetic order, or give one to a crystal that really has none."], "caution": "The crystal's structure or ground state is in some doubt; see the notes after the results.", "structure": {"cell": {"a": 14.703, "b": 13.683, "c": 7.009, "beta": 112.01}, "sites": [["N", "8f", 0.0917, 0.1865, 0.2632], ["H", "8f", 0.0832, 0.1492, 0.7544], ["H", "8f", 0.093, 0.4085, 0.1238], ["H", "8f", 0.0908, 0.4578, 0.325], ["H", "8f", 0.1882, 0.3866, 0.7194], ["H", "8f", 0.2139, 0.2624, 0.2758], ["H", "8f", 0.2362, 0.051, 0.7727], ["Cu", "4e", 0, 0.2956, 0.25], ["C", "8f", 0.047, 0.08, 0.7538], ["C", "8f", 0.0494, 0.0982, 0.2562], ["C", "8f", 0.0981, 0.0093, 0.2597], ["C", "8f", 0.183, 0.1901, 0.2706], ["C", "8f", 0.1952, 0.0153, 0.2692], ["C", "8f", 0.2374, 0.1056, 0.2737], ["O", "8f", 0.0408, 0.3044, 0.6269], ["O", "8f", 0.0788, 0.4289, 0.8926], ["O", "8f", 0.1007, 0.3937, 0.2693], ["S", "4e", 0, 0.6361, 0.25]], "relaxed_in": "r²SCAN+rVV10", "starting_structure": "a measured one from the Crystallography Open Database"}, "values": {"band_gap_eV": 3.54, "gap_type": "indirect", "valence_top_at": "zone-boundary point k = (0, 1, 0)", "conduction_bottom_at": "near k = (0.45, 0, −0.47)", "least_direct_gap_eV": 3.72, "least_direct_gap_at": "zone-boundary point k = (0, 1, 0)", "sizes_of_the_largest_moments_within_atomic_spheres_μB": {"Cu": 0.76}}, "ground_state": {"method": "r²SCAN+rVV10", "program": "dft", "energy_above_hull_meV_per_atom": 188, "band_gap_eV": 2.0, "magnetic_order": "ferromagnetic", "kind_of_order_is_decided_in_this_method": false}, "notes_on_the_results": {"notes": ["Both edges belong to the majority spin.", "The remaining notes are on the crystal's structure and ground state.", "The magnetic order is undecided, since the lowest states are too close to rank with confidence."]}, "run_times": {"this_property": ["HSE06 single point with band energies (68 atoms, 12 k-points, bands at 4 k-points, spin-polarised): 53 s on 32 vCPUs (AMD EPYC)."]}}